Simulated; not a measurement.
{"formula": "TiCuGa", "space_group": "P6_3/mmc", "property": "plasma frequency and Fermi velocity", "method": {"name": "r²SCAN", "program": "The DFT code and BoltzTraP2 26.3.1", "known_error": "In our tests on 28 metals, its plasma frequencies missed the measured ones by 13% in the median and were mostly too high, most of all in the magnets Fe and FeSn, at 1.7 and 2.6 times the measured."}, "notes": ["BoltzTraP2 interpolated the bands from 208 irreducible k-points. The sums over the Fermi surface are at 300 K, without spin–orbit coupling, averaged over magnetic domains. The plasma frequency is Drude's, unscreened. All electrons are taken to have one mean free path λ, which isn't calculated. Correlations that make electrons heavier are left out.", "These are the figures of the magnetic order that is given, and can change much with that order.", "The remaining notes are on the crystal's structure and ground state.", "r²SCAN can give a metal moments that are too large, or that the real one lacks, and can choose the wrong order."], "structure": {"cell": {"a": 4.159, "c": 5.748}, "sites": [["Ti", "2a", 0, 0, 0], ["Cu", "2c", "1/3", "2/3", 0.25], ["Ga", "2d", "1/3", "2/3", 0.75]], "relaxed_in": "r²SCAN", "starting_structure": "a calculated one from the Alexandria database"}, "values": {"plasma_frequency_eV": 3.44, "rms_fermi_velocity_1e5_m_per_s": 3.26, "resistivity_times_mean_free_path_1e-16_ohm_m2": 14.8, "lowest_plasma_frequency_eV": 2.37, "highest_plasma_frequency_eV": 4.92, "resistivity_times_mean_free_path_along_best_axis_1e-16_ohm_m2": 7.8, "resistivity_times_mean_free_path_along_worst_axis_1e-16_ohm_m2": 26.9}, "ground_state": {"method": "r²SCAN", "program": "dft", "energy_above_hull_meV_per_atom": 0, "magnetic_order": "antiferromagnetic"}, "notes_on_the_results": {"notes": ["The plasma frequency is 2.37 eV in the ab plane and 4.92 along c, with a root mean square of 3.44. On their own k-mesh, these sums have 0.61 states per eV and atom at the Fermi level.", "The resistivity times λ is 26.9 × 10⁻¹⁶ Ω m² in the ab plane and 7.80 along c, with a harmonic mean of 14.8."]}, "run_times": {"this_property": ["r²SCAN single point with band energies, 3 runs (12 atoms, 648 k-points, spin-polarised): from 22 s (bands at 84 k-points) to 48 s (bands at 320 k-points) on 16 vCPUs (AMD EPYC), summing to 96 s.", "BoltzTraP2, band interpolation and Boltzmann transport, 2 runs (12 atoms, 16 bands): 5 s (84 irreducible k-points) and 6 s (208 irreducible k-points) on 4 vCPUs (Intel Xeon).", "Together these used 26 vCPU-minutes."]}}